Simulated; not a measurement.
{"formula": "SrNb2O4", "space_group": "Pbcm", "property": "point defect", "of": {"defect": "O vacancy", "site": ["O", "4d", 0.4876, 0.6461, 0.25]}, "method": {"name": "HSE06 supercell at one k-point, with the atoms held where r²SCAN left them after a search in PBEsol, and corrected for its size", "program": "VASP 6.6.1, with our DFT code for the band gap and the permittivities, and pydefect 0.10.1 for the correction", "known_error": "Seven anion vacancies' levels were 0.5 eV from measured ones on average."}, "notes": ["The remaining notes are on the crystal's structure and ground state.", "The gap in r²SCAN is typically 20 to 30% too narrow, by our tests."], "structure": {"cell": {"a": 5.092, "b": 12.537, "c": 5.879}, "sites": [["Sr", "4d", 0.1987, 0.0036, 0.25], ["Nb", "4c", 0.3454, 0.25, 0], ["Nb", "4d", 0.1572, 0.7472, 0.25], ["O", "4d", 0.4876, 0.6461, 0.25], ["O", "4d", 0.4886, 0.8507, 0.25], ["O", "8e", 0.0093, 0.1445, 0.5044]], "relaxed_in": "r²SCAN", "starting_structure": "a calculated one from the Materials Project"}, "values": {"host_band_gap_eV": 1.89, "stable_charges": [0, -1], "transition_levels": [{"charges": "0/-1", "above_valence_band_eV": 1.47, "below_conduction_band_eV": 0.42}]}, "ground_state": {"method": "r²SCAN", "program": "our DFT code", "energy_above_hull_meV_per_atom": 0, "magnetic_order": "none"}, "notes_on_the_results": {"notes": ["Charges from +2 to −2 were calculated, in a supercell of 112 atoms whose images lie 11.8 Å apart. There, at one mean-value k-point, away from Γ, VASP relaxed 13 defect structures with PBEsol, and then, with r²SCAN, the best at each charge that the defect held. A relaxation stops, often at its first step in the second functional, once it is predicted to gain under 4 meV more in the first or 8 meV in the second, and that gain is counted. One that runs out of steps may have up to 50 meV left. The size correction (after Kumagai and Oba) uses a static permittivity of 8.0 to 14.1 by axis. Of three sites it is on the one that is lowest at a charge of 0, by 0.05 and 0.28 eV in PBEsol. Its other charges were started only there, and on another site its levels may differ.", "VASP then ran HSE06 on three of the defect's structures and on the perfect cell, with the atoms held. Those are the states that were stable in r²SCAN or might become so, and the hybrid hasn't tested any other charge. The valence-band top is the perfect cell's highest level, moved by r²SCAN's step from its k-point to the true top, and the gap of 1.9 eV is HSE06's by our DFT code.", "As the Fermi level rises through the gap, the defect's charge goes from 0 to −1. (0/−1) lies 1.47 eV above the valence-band top and 0.42 eV below the conduction-band bottom. No positive state was found to be stable in the gap.", "Counting from the valence-band top, the study from r²SCAN's energies, in the same gap, has (0/−1) at 1.37 eV; (−1/−2) at 1.87 eV.", "At a charge of 0, its 3 nearest Nb (at first 2.11 to 2.14 Å away) move by under 0.05 Å on average, its nearest Sr (at first 2.40 Å away) moves by under 0.05 Å on average, and its nearest O (at first 2.57 Å away) moves by under 0.05 Å on average. At a charge of −1, with one unpaired electron and 45% of the atoms' spin on one Nb, its 3 nearest Nb (at first 2.11 to 2.14 Å away) move by under 0.05 Å on average, its nearest Sr (at first 2.40 Å away) moves about 0.1 Å inwards, and its nearest O (at first 2.57 Å away) moves by under 0.05 Å on average."]}, "run_times": {"this_property": ["Our DFT code, r²SCAN single point (28 atoms, 24 k-points): 16 s on 4 vCPUs (Intel Xeon 6975P-C).", "Our DFT code, HSE06 single point with band energies (28 atoms, 64 k-points, bands at 3 k-points): 2.8 min on 32 vCPUs (AMD EPYC).", "Our DFT code, r²SCAN single point with band energies (28 atoms, 64 k-points, bands at 4 k-points): 27 s on 4 vCPUs (AMD EPYC).", "Our DFT code, r²SCAN DFPT Γ-point phonons, permittivity and Born charges with their ground state (28 atoms, 48 k-points, further k-points of its own for the field's response): 2.4 min on 16 vCPUs (AMD EPYC).", "pydefect, finite-size charge corrections, 13 runs: 2 to 5 s each on 4 vCPUs, summing to 46 s.", "Its runs, timed or not, include those on the perfect crystal, and the semilocal search for the defect's structures."]}}